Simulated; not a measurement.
{"formula": "WNi8Ir2", "space_group": "P-1", "property": "Bader charges", "method": {"name": "r²SCAN, with Bader's analysis of the density", "program": "our DFT code", "known_error": "In our tests on over 100 crystals, our DFT code's and VASP's mean charges of an element differed by 0.01 e in the median, and by about 0.3 e at most, in perchlorates, where our DFT code's match a calculation with all the electrons."}, "notes": ["Sites are numbered by element in the order of the structure's list, and are given only where an element's atoms differ by 0.05 e or more.", "A Bader charge is not an oxidation state: in a salt it's usually smaller, and in an alloy it also counts how the atoms share the space.", "Our own script averages the atoms' charges, and gives any maximum of the density on a bond between two like atoms of a non-metal or metalloid to those atoms.", "Electrons between the atoms, as in an electride, count as an atom's unless the density has a maximum there.", "The values leave out spin–orbit coupling."], "caution": "The crystal's structure or ground state is in some doubt; see the notes after the results.", "structure": {"cell": {"a": 4.378, "b": 4.455, "c": 6.678, "alpha": 89.41, "beta": 83.45, "gamma": 80.18}, "sites": [["W", "1a", 0, 0, 0], ["Ni", "2i", 0.0859, 0.8182, 0.6392], ["Ni", "2i", 0.1799, 0.6378, 0.2669], ["Ni", "2i", 0.272, 0.4552, 0.9111], ["Ni", "2i", 0.4527, 0.0922, 0.1792], ["Ir", "2i", 0.3641, 0.2726, 0.5496]], "relaxed_in": "r²SCAN", "starting_structure": "a calculated one from the Alexandria database"}, "values": {"mean_charges_e": {"W": 0.84, "Ni": -0.01, "Ir": -0.38}, "charges_of_unlike_sites_e": {"Ni1": 0.05, "Ni2": 0.05, "Ni3": -0.07, "Ni4": -0.07}, "mean_basin_volumes_Å3": {"W": 13.4, "Ni": 10.4, "Ir": 15.5}}, "ground_state": {"method": "r²SCAN", "program": "our DFT code", "energy_above_hull_meV_per_atom": 92, "magnetic_order": "ferromagnetic", "kind_of_order_is_decided_in_this_method": false}, "notes_on_the_results": {"notes": ["The remaining notes are on the crystal's structure and ground state.", "The magnetic order is undecided, since the lowest states are too close to rank with confidence. DFT often gives a metal weak moments that the real one lacks, so this one's may not be real."]}, "run_times": {"this_property": ["Our DFT code, r²SCAN single point with Bader charges (11 atoms, 720 k-points, spin-polarised): 4.8 min on 16 vCPUs (Intel Xeon)."]}}